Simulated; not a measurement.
{"formula": "Os(NH3)4(NO)Cl3", "space_group": "I4mm", "property": "band gap", "method": {"name": "HSE06, without phonons or spin–orbit coupling, but for the values that name the coupling", "program": "dft", "known_error": ""}, "notes": ["If this gap lies between the filled and the empty d levels of Os, excitations within that shell can absorb light far below it.", "The change that spin–orbit coupling makes to the gap is from HSE06 made self-consistent with it."], "structure": {"cell": {"a": 7.341, "c": 8.322}, "sites": [["Os", "2a", 0, 0, 0.0154], ["O", "2a", 0, 0, 0.3632], ["N", "2a", 0, 0, 0.2233], ["N", "8c", 0.2038, 0.2038, 0.0018], ["H", "8c", 0.2318, 0.2318, 0.8847], ["H", "16e", 0.1621, 0.3218, 0.0566], ["Cl", "2a", 0, 0, 0.7347], ["Cl", "4b", 0, 0.5, 0.2409]], "relaxed_in": "r²SCAN+rVV10", "starting_structure": "a measured one from the Crystallography Open Database"}, "values": {"band_gap_eV": 3.91, "gap_type": "direct", "valence_top_at": "Γ", "conduction_bottom_at": "Γ", "least_direct_gap_eV": 3.91, "band_gap_with_spin_orbit_eV": 3.77, "least_direct_gap_with_spin_orbit_eV": 3.77}, "ground_state": {"method": "r²SCAN+rVV10", "program": "dft", "energy_above_hull_meV_per_atom": 63, "band_gap_eV": 2.76, "band_gap_with_spin_orbit_eV": 2.61, "magnetic_order": "none"}, "run_times": {"this_property": ["HSE06 single point with band energies, 2 runs (22 atoms): 9 s (16 k-points, bands at 1 k-point) and 16 s (45 k-points, bands at 5 k-points) on 16 vCPUs.", "HSE06+SOC single point with band energies (22 atoms, 16 k-points, bands at 1 k-point): 31 s on 16 vCPUs (AMD EPYC).", "Together these used 15 vCPU-minutes."]}}